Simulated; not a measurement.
{"formula": "C11H20Cl3NO3", "space_group": "P2_1", "property": "Bader charges", "method": {"name": "r²SCAN+rVV10, with Bader's analysis of the density", "program": "our DFT code", "known_error": "In our tests on over 100 crystals, our DFT code's and VASP's mean charges of an element differed by 0.01 e in the median, and by about 0.3 e at most, in perchlorates, where our DFT code's match a calculation with all the electrons."}, "notes": ["Sites are numbered by element in the order of the structure's list, and are given only where an element's atoms differ by 0.05 e or more.", "A Bader charge is not an oxidation state: in a salt it's usually smaller, and in an alloy it also counts how the atoms share the space.", "Our own script averages the atoms' charges, and gives any maximum of the density on a bond between two like atoms of a non-metal or metalloid to those atoms.", "The remaining notes are on the crystal's structure and ground state.", "In a crystal of molecules, the gap in r²SCAN+rVV10 was typically 35 to 45% narrower than by G₀W₀ in our tests."], "structure": {"cell": {"a": 6.316, "b": 14.17, "c": 8.105, "beta": 95.5}, "sites": [["C", "2a", 0.006, 0, 0.4322], ["C", "2a", 0.0156, 0.5369, 0.0408], ["C", "2a", 0.038, 0.4637, 0.7452], ["C", "2a", 0.051, 0.132, 0.8921], ["C", "2a", 0.1277, 0.8709, 0.0309], ["C", "2a", 0.1316, 0.8931, 0.2145], ["C", "2a", 0.1506, 0.9614, 0.9322], ["C", "2a", 0.2371, 0.5128, 0.1212], ["C", "2a", 0.2612, 0.422, 0.7675], ["C", "2a", 0.4287, 0.2416, 0.4062], ["C", "2a", 0.4819, 0.6713, 0.7215], ["H", "2a", -0.0023, 0.9406, 0.5169], ["H", "2a", 0.0219, 0.3354, 0.0127], ["H", "2a", 0.0701, 0.6855, 0.0919], ["H", "2a", 0.0667, 0.1252, 0.7596], ["H", "2a", 0.1131, 0.5522, 0.5402], ["H", "2a", 0.1105, 0.8283, 0.2842], ["H", "2a", 0.1251, 0.0813, 0.1863], ["H", "2a", 0.1373, 0.5978, 0.831], ["H", "2a", 0.1415, 0.9455, 0.7997], ["H", "2a", 0.1636, 0.0321, 0.4527], ["H", "2a", 0.204, 0.1551, 0.9529], ["H", "2a", 0.2364, 0.5198, 0.2551], ["H", "2a", 0.2895, 0.9207, 0.256], ["H", "2a", 0.2885, 0.4415, 0.0961], ["H", "2a", 0.2788, 0.3754, 0.6626], ["H", "2a", 0.294, 0.3797, 0.8789], ["H", "2a", 0.3093, 0.9899, 0.9687], ["H", "2a", 0.2828, 0.7785, 0.9065], ["H", "2a", 0.3545, 0.5624, 0.0806], ["H", "2a", 0.3817, 0.4772, 0.7673], ["O", "2a", 0.3015, 0.8092, 0.0143], ["O", "2a", 0.2943, 0.6867, 0.7504], ["O", "2a", 0.3987, 0.1064, 0.2269], ["N", "2a", 0.0188, 0.5499, 0.8551], ["Cl", "2a", 0.1468, 0.2509, 0.3745], ["Cl", "2a", 0.4575, 0.8558, 0.6054], ["Cl", "2a", 0.4966, 0.6921, 0.3933]], "relaxed_in": "r²SCAN+rVV10", "starting_structure": "a measured one from the Crystallography Open Database"}, "values": {"mean_charges_e": {"C": 0.3, "H": 0.1, "O": -1.24, "N": -1.1, "Cl": -0.18}, "charges_of_unlike_sites_e": {"C1": -0.04, "C2": 0.31, "C3": 0.3, "C4": -0.05, "C5": 0.55, "C6": 0.01, "C7": 0.0, "C8": -0.03, "C9": -0.04, "C10": 0.35, "C11": 1.89, "H1": 0.03, "H2": 0.0, "H3": 0.05, "H4": 0.03, "H5": 0.03, "H6": 0.03, "H7": 0.5, "H8": 0.5, "H9": 0.01, "H10": 0.03, "H11": 0.03, "H12": 0.03, "H13": 0.03, "H14": 0.03, "H15": 0.03, "H16": 0.03, "H17": 0.03, "H18": 0.61, "H19": 0.02, "H20": 0.05, "O1": -1.17, "O2": -1.27, "O3": -1.27}, "mean_basin_volumes_Å3": {"C": 7.5, "H": 6.0, "O": 16.7, "N": 9.7, "Cl": 29.7}}, "ground_state": {"method": "r²SCAN+rVV10", "program": "our DFT code", "energy_above_hull_meV_per_atom": 174, "magnetic_order": "none"}, "notes_on_the_results": {"notes": ["The basins leave out 3% of the cell, where the density is under 0.001 electrons per bohr³."]}, "run_times": {"this_property": ["Our DFT code, r²SCAN+rVV10 single point with Bader charges (76 atoms, 60 k-points): 68 s on 16 vCPUs (Intel Xeon)."]}}